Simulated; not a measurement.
{"formula": "Cs2SrI2Cl2", "space_group": "I4/mmm", "property": "refractive index and optical absorption", "method": {"name": "r²SCAN+rVV10 by independent particles, moved to HSE06's gap, without excitons, local fields, phonons or spin–orbit coupling", "program": "dft", "known_error": "In our tests on 54 crystals with direct gaps over 1.2 eV, it missed the refractive index measured below the gap by 3% on average, while Abbe numbers were about a quarter too high, and absorption near the edge was often only half the measured."}, "notes": ["If p, d or f levels of I form a band edge, spin–orbit coupling mixes them, which can shrink the spread between polarisations.", "The onsets rest on HSE06's gap, which is too narrow in such halides, and leave out excitons, which lower a real edge and so take back part of that error. In our tests on five, that gap lay from 1.5 eV under the measured edge of absorption to 0.3 above it.", "The remaining notes are on the crystal's structure and ground state.", "The gap of a halide in r²SCAN+rVV10 is typically 25 to 35% too narrow, by our tests.", "With spin–orbit coupling a gap in r²SCAN+rVV10 is usually too narrow, so it needn't be nearer the real one than the gap without."], "caution": "Some of these results are doubtful; see the notes after them.", "values": {"refractive_index_at_long_wavelengths": 1.72, "electronic_permittivity": 2.95, "refractive_index_at_589_nm": 1.75, "refractive_index_at_589_nm_by_polarisation": {"across c": 1.74, "along c": 1.77}, "birefringence_at_long_wavelengths": 0.027, "birefringence_at_589_nm": 0.031, "abbe_number": 31, "onset_of_direct_absorption_at_1_per_μm_eV": 5.31, "onset_above_band_gap_eV": 0.04, "onset_of_direct_absorption_at_10_per_μm_eV": 5.85, "direct_absorption_at_589_nm_per_μm": 0, "efficiency_of_an_ideal_solar_cell_0.5_μm_thick_by_direct_absorption_percent": 0.0}, "structure": {"cell": {"a": 5.622, "c": 19.114}, "sites": [["Cs", "4e", 0, 0, 0.3682], ["Sr", "2a", 0, 0, 0], ["I", "4e", 0, 0, 0.1696], ["Cl", "4c", 0, 0.5, 0]], "relaxed_in": "r²SCAN+rVV10", "starting_structure": "a calculated one, made by putting other elements into a structure from the Materials Project or the Crystallography Open Database and relaxing it with the learned potential PET-OMat"}, "ground_state": {"method": "r²SCAN+rVV10", "program": "dft", "energy_above_hull_meV_per_atom": 22, "magnetic_order": "none"}, "notes_on_the_results": {"notes": ["Every transition is moved up by 0.47 eV, which makes the least direct gap 5.26 eV, as in HSE06. That is also its band gap.", "The transition across r²SCAN+rVV10's least direct gap, at Γ, is allowed: its Kane energy 2|p|²/m is 4.15 eV, as a mean over polarisations (6.2 across c and 0.00 along c). That is summed over the 2 transitions within about 0.03 eV of the lowest. Another strong transition lies only 0.12 eV higher, and isn't counted.", "Some polarisation reaches 1 per μm at 5.28 eV, and at 5.41 eV all of them do, a spread of 0.12 eV. By axis, it is first reached at 5.28 eV across c and 5.41 eV along c.", "Up to 12 eV, the mean ε₂, smoothed by 0.1 eV, has peaks of 4.0 at 6.4 eV, 5.3 at 8.2 eV and 2.6 at 10.6 eV.", "Spin–orbit coupling, which is left out, narrows the least direct gap by 0.33 eV, and may move the onsets by as much."]}, "run_times": {"this_property": ["HSE06 single point with band energies (7 atoms, 25 k-points, bands at 4 k-points): 7 s on 16 vCPUs (AMD EPYC).", "r²SCAN+rVV10 single point with independent-particle optics (7 atoms, 75 k-points, 94 bands, k·p interpolation between the k-points): 43 s on 4 vCPUs (Intel Xeon).", "r²SCAN+rVV10 single point with independent-particle optics (7 atoms, 75 k-points, 1 k-point for the optics, 32 empty bands): 37 s on 4 vCPUs (Intel Xeon).", "Together these used 7.2 vCPU-minutes."]}}